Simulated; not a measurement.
{"formula": "Mg3Hf2Zr2", "space_group": "Cmmm", "property": "electric field gradients and quadrupole couplings", "method": {"name": "r²SCAN", "program": "dft", "known_error": "In our tests on 74 crystals, 83 quadrupole couplings of various elements lay typically 10% from the measured ones, and within 25% four times in five, though small ones can be far off."}, "notes": ["The gradients are for atoms at rest. Vzz is the tensor's principal value of largest size. A coupling is the size of eQVzz/h, for the isotope's tabulated quadrupole moment Q (Stone, IAEA, INDC(NDS)-0833, 2021). A site's number counts its element's sites in the structure's order.", "Spin–orbit coupling is left out, which can move the gradients at and beside Hf. In our tests it moved some heavy elements' by next to nothing, and Bi's in Bi₂Se₃ by over half."], "caution": "Some of these results are doubtful; see the notes after them.", "values": {"sites": {"Mg1": {"Vzz_1e21_V_per_m2": -0.55, "asymmetry": 0.03, "Vzz_axis": "along b", "isotope": "25Mg", "quadrupole_coupling_size_MHz": 2.63, "highest_NQR_line_MHz": 0.788}, "Mg2": {"Vzz_1e21_V_per_m2": -0.96, "asymmetry": 0.05, "Vzz_axis": "along b", "isotope": "25Mg", "quadrupole_coupling_size_MHz": 4.63, "highest_NQR_line_MHz": 1.39}, "Hf": {"Vzz_1e21_V_per_m2": 4.87, "asymmetry": 0.71, "isotope": "177Hf", "quadrupole_coupling_size_MHz": 397, "highest_NQR_line_MHz": 80.5}, "Zr": {"Vzz_1e21_V_per_m2": -2.09, "asymmetry": 0.94, "isotope": "91Zr", "quadrupole_coupling_size_MHz": 8.9, "highest_NQR_line_MHz": 2.37}}}, "structure": {"cell": {"a": 3.084, "b": 34.181, "c": 3.068}, "sites": [["Mg", "2a", 0, 0, 0], ["Mg", "4j", 0, 0.4305, 0.5], ["Hf", "4j", 0, 0.2926, 0.5], ["Zr", "4i", 0, 0.1436, 0]], "relaxed_in": "r²SCAN", "starting_structure": "a calculated one from the Alexandria database"}, "ground_state": {"method": "r²SCAN", "program": "dft", "energy_above_hull_meV_per_atom": 72, "magnetic_order": "none"}, "notes_on_the_results": {"notes": ["At Mg1, a coarser mesh of k-points changes the gradient by 6%.", "At Hf and Zr, a coarser mesh of k-points may change the gradient by up to a quarter, or by 0.04 × 10²¹ V/m² where it is small.", "Where the asymmetry is near 1, Vzz's sign and axis say little."]}, "run_times": {"this_property": ["r²SCAN single point with electric field gradients, 2 runs (7 atoms): 13 s (1,156 k-points) and 24 s (2,464 k-points) on 16 vCPUs (AMD EPYC)."]}}